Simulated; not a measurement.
{"formula": "Bi2MoO6", "space_group": "Pca2_1", "property": "elastic stiffness", "method": {"name": "r²SCAN, from the stresses under strains of about 1% with the atoms relaxed, at 0 K", "program": "dft", "known_error": "In our tests of r²SCAN on semiconductors and insulators without moments, the bulk modulus was typically 6% from the measured one (167 crystals), and the shear modulus 4%, mostly too high (57)."}, "notes": ["The constants are the independent ones, in Voigt's notation, with x along a and y in the plane of a and b.", "The first three moduli are a polycrystal's, as Hill's means of Reuss's and Voigt's bounds, and they give the sound speeds and the Debye temperature. The hydrostatic bulk modulus is a single crystal's, in the limit of zero pressure. The minimum conductivity is Cahill's estimate of what vibrations alone would carry in the same solid fully disordered, at high temperature, and isn't the crystal's.", "An elastically stable crystal can still have unstable vibrations.", "The values leave out spin–orbit coupling."], "caution": "The crystal's structure or ground state is in some doubt; see the notes after the results.", "structure": {"cell": {"a": 5.539, "b": 16.319, "c": 5.551}, "sites": [["Bi", "4a", 0.0257, 0.0772, 0.0123], ["Bi", "4a", 0.0234, 0.5771, 0.5], ["Mo", "4a", 0.0073, 0.7496, 0.9805], ["O", "4a", 0.0724, 0.6431, 0.8836], ["O", "4a", 0.0816, 0.1445, 0.4002], ["O", "4a", 0.1976, 0.272, 0.7143], ["O", "4a", 0.2229, 0.7714, 0.6376], ["O", "4a", 0.2355, -0.0004, 0.7256], ["O", "4a", 0.2356, 0.4996, 0.2111]], "relaxed_in": "r²SCAN", "starting_structure": "a measured one from the Crystallography Open Database"}, "values": {"bulk_modulus_GPa": 45.6, "shear_modulus_GPa": 45.8, "young_modulus_GPa": 103, "poisson_ratio": 0.12, "elastically_stable": true, "elastic_constants_GPa": {"C11": 114, "C12": 40.1, "C13": -5.7, "C22": 96.5, "C23": 17.8, "C33": 101, "C44": 54.4, "C55": 33.9, "C66": 66.6}, "density_g_per_cm3": 8.07, "hydrostatic_bulk_modulus_GPa": 45.0, "bulk_modulus_bounds_GPa": [45.0, 46.2], "shear_modulus_bounds_GPa": [43.4, 48.3], "universal_anisotropy_index": 0.59, "bulk_over_shear_modulus": 1.0, "young_moduli_along_x_y_z_GPa": [95.5, 78.5, 96.1], "linear_compressibilities_along_x_y_z_per_TPa": [7.26, 5.63, 9.31], "longitudinal_sound_speed_km_per_s": 3.64, "transverse_sound_speed_km_per_s": 2.38, "mean_sound_speed_km_per_s": 2.61, "debye_temperature_K": 323, "minimum_lattice_thermal_conductivity_W_per_m_K": 0.81}, "measured": ["Measured: density 8.29 g/cm³ (koechlinite, calculated from X-ray cell).", "Measured: density 8.281 g/cm³ (koechlinite, X-ray density).", "Measured: density 8.25 g/cm³ (γ, X-ray density, X-ray diffraction)."], "ground_state": {"method": "r²SCAN", "program": "dft", "energy_above_hull_meV_per_atom": 0, "magnetic_order": "none"}, "notes_on_the_results": {"notes": ["The remaining notes are on the crystal's structure and ground state.", "Only estimates put some other structures of this formula higher, so one may still be lower. They rest partly on a stored DFT result in the DFT code's r²SCAN+rVV10, shifted by a fit to the scale of the DFT code's r²SCAN, and partly on a structure that a learned potential relaxed, and DFT didn't.", "Without spin–orbit coupling, a wide gap in r²SCAN of an oxide of Bi is typically within about 10% of the measured edge of absorption."]}, "run_times": {"this_property": ["r²SCAN relaxation in a fixed cell for the elastic constants, 7 runs (36 atoms, 36 k-points): from 98 s (3 steps) to 7.6 min (12 steps) on 16 vCPUs (AMD EPYC), summing to 27 min."]}}